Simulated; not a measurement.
{"defect": "interstitial O", "place": "0.7 Å into the β-Ga₂O₃ from interface 1, β-Ga₂O₃(-201) under amorphous Al₂O₃", "stack": "amorphous Al₂O₃ on β-Ga₂O₃(-201)", "series": ["interstitial O in a stack of amorphous Al₂O₃ on β-Ga₂O₃(-201), by its depth at interface 1, β-Ga₂O₃(-201) under amorphous Al₂O₃"], "model": "The clean cell has 270 atoms and is 10.6 × 10.6 Å in the plane. It repeats 14 Å of β-Ga₂O₃ and 11 Å of amorphous Al₂O₃, with no vacuum. The periodic stack has 14 Å of β-Ga₂O₃(-201), at its own lattice, and 11 Å of amorphous Al₂O₃, with two abrupt interfaces and no hydrogen. The glass was melted and quenched between the crystal's faces, with springs to keep the crystal whole, on the learned potential NEP89, and then annealed on the learned potential PET-MAD, while a restraint kept the layers from polarising along the normal. This one was chosen from 8 that r²SCAN relaxed, by their energies, gaps, built-in fields and odd coordinations. r²SCAN aged it by keeping whichever of 350 local disturbances lowered it, and relaxed its atoms and its period. It keeps a mean in-plane tension of 4 GPa, the interfaces' own included. It is one model of many possible local structures. The Al₂O₃ has partly ordered, following the crystal, with its O in five planes, so it is no true glass, though its band edges are taken as the glass's.", "method": "Plane-wave PAW DFT in our DFT code, with waves that fade out about a cutoff of 510 eV and end at 561, the one k-point (¼, ¼, ¼) and 0.01 eV of Gaussian smearing. The meta-GGA r²SCAN and the screened hybrid HSE06 each relaxed all the atoms, at a fixed lattice. The learned potential PET-MAD, which knows no charge, relaxed 76 starts near this site and proposed 28 forms. Rough neutral single points, and then the relaxed states' orbitals, suggested which charges could be stable with the Fermi level between about 0.0 and 4.4 eV on HSE06's scale below. No charge past ±4 was tried, nor past ±2 in a cell that differs from the clean one only by an O atom or an added H. r²SCAN relaxed the likeliest forms, and some that were built by rule, with the charge +2, +1, 0, −1 or −2. In each charge that it held, it also relaxed any new form among the lowest two that another learned potential found from those forms and 32 or more distortions. That search had two rounds, whose starts and forms are counted together, repeats included. The second had more and other distortions, and handed up to twice as many forms to r²SCAN. HSE06 relaxed the lowest of them and further starts, with the charge +2, +1, 0, −1 or −2. Each charge's lowest state was then solved again, in every functional, with a free spin and a search for lower electronic states. A charge counts only if it stays at the defect. Its periodic images are removed by this study's own solution of Komsa and Pasquarello's model, with a Gaussian charge and a fitted dipole between layers of calculated permittivity, lined up at the far atoms. As a check, HSE06 relaxed each state again in a cell of twice the area, without that search. A layer's band edges are calculated apart, in the same functional on a k-mesh, and lined up by the potential at its inner atoms. They are the bulk material's, and lack a thin layer's confinement, though a monolayer's are those of the lone sheet. A crystal's have r²SCAN's shift from spin–orbit coupling, which nothing else has, and a glass's lie in the tails of its bands. No energy has vibrations or temperature.", "known_errors": "Against 10 measured levels of dangling bonds at Si and SiC under SiO₂, HSE06 was 0.58 eV off on average (28% of the gap). That failed our check, as it did no better between like cases than predicting no change. On Si its +1/0 levels were on average 0.31 eV too low (28%), and its 0/−1 levels 0.13 eV too high (12%). On SiC those of a C adatom over a second-layer C, which may not be the measured centre, were 2.01 eV too high (62%). Against 46 measured levels of main-group defects in bulk crystals, placed in the middle of such stacks' channels, HSE06 gave a value for 43, and was 0.13 eV off on average (7% of the gap). That missed our marks, but beat predicting no change between like cases. Against 24 measured levels of transition metals placed likewise, HSE06 was 0.18 eV off on average (13% of the gap). That passed our check. Against 9 measured levels in insulators, which are less surely assigned, HSE06 gave a value for 7, and was 0.54 eV off on average (8% of the insulator's calculated gap), mostly too low. That missed our marks, but beat predicting no change between like cases. Against 36 measured valence offsets at insulators, HSE06 was 0.73 eV off on average (36% of their size), mostly too low. That missed our marks, but beat predicting no change between like cases. HSE06's isotropic hyperfine couplings were a median of 22% from 9 measured ones. That missed our marks, but beat predicting no change between like cases. This stack's HSE06 barrier for holes from β-Ga₂O₃ into amorphous Al₂O₃, as a mean over its interfaces, is 0.77 eV (14% of the latter layer's calculated gap) under the median of 3 laboratories' measurements, which span 0.8 eV. A 4×4 k-mesh moved r²SCAN's formation energies of seven defects by up to 0.03 eV (about 1%) in a stack on Si that is 12 Å wide, and a Si vacancy's by 0.18 eV (about 5%) in one of 11 Å. The search for forms had one round unless the method says two, and it can miss a lower one, above all in a glass. After one round, a harder search put some charge over 0.1 eV lower in r²SCAN in 18 of 70 random defects, by 0.55 eV on average (19% of those formation energies) and up to 1.3. After two, a third round did so in 8 of 50 others, by 0.47 eV on average (23% of those formation energies) and up to 1.0. A state with fewer than two unpaired electrons had our DFT code's light search for lower electronic states, and its standard one lowered none of 180 such states. In 139 defects, VASP's r²SCAN levels on the same structures differed by 0.02 eV on average (0.8% of the first layer's HSE06 gap).", "notes": ["In HSE06's charge +1 and 0 the added atom has displaced one of the stack's own, which leaves O103 as the interstitial. ", "A cell of twice the area moves HSE06's energy of charge −2 by +0.19 eV, so the values aren't converged to better than that.", "In charge −1 it lies 4.7 Å into the β-Ga₂O₃ from interface 1, β-Ga₂O₃(-201) under amorphous Al₂O₃.", "In charge −2 it lies 4.8 Å into the β-Ga₂O₃ from interface 1, β-Ga₂O₃(-201) under amorphous Al₂O₃.", "In HSE06 the valence band of amorphous Al₂O₃ reaches into the gap of β-Ga₂O₃, to 0.69 eV, so a level or a Fermi level under that lies in that band."], "conventions": "Edges, levels and orbitals count from each functional's own valence edge of β-Ga₂O₃, where that layer comes nearest to the defect. A formation energy has the Fermi level there, and exchanges atoms with O₂ molecules. Atoms keep their numbers in the clean stack. The near atoms' places count from the defect's centre, with z across the layers. Each is at its periodic image nearest that, so a bond may cross the cell's edge. An IAO charge is an atom's charge in our DFT code's intrinsic atomic orbitals. A distortion includes any shift of whole layers against each other, which so small a cell can exaggerate.", "band_edges_eV": {"HSE06": {"β-Ga₂O₃": {"valence": 0.0, "conduction": 4.19}, "amorphous Al₂O₃": {"conduction": 6.13}}, "HISS": {"β-Ga₂O₃": {"valence": 0.0, "conduction": 5.35}, "amorphous Al₂O₃": {"valence": 0.75, "conduction": 7.26}}, "TASK": {"β-Ga₂O₃": {"valence": 0.0, "conduction": 4.22}, "amorphous Al₂O₃": {"valence": 0.74, "conduction": 6.86}}, "r²SCAN": {"β-Ga₂O₃": {"valence": 0.0, "conduction": 3.02}, "amorphous Al₂O₃": {"valence": 0.68, "conduction": 5.05}}, "G₀W₀ from HSE06, in the bulk crystal, on HSE06's scale, with no like correction to the defect's levels": {"known_error": "G₀W₀'s edges aren't shown to be better than the hybrids'. It has no vertex terms or vibrations, its gap of Si is 1.41 eV, or 26% over the 1.12 measured at room temperature, and a start from r²SCAN made seven crystals' gaps 6 to 15% narrower.", "β-Ga₂O₃": {"valence": -1.09, "conduction": 4.38}}}, "lowest held charges as the Fermi level rises through the gap of β-Ga₂O₃": {"HSE06": ["+1", "0", "−2"], "HISS": ["+1", "0", "−2"], "TASK": ["+1", "0", "−2"], "r²SCAN": ["+1", "0", "−2"]}, "charge_transition_levels": [{"charges": "+1/0", "eV": {"HSE06": 1.34, "HISS": 1.83, "TASK": 0.62, "r²SCAN": 0.53}, "against β-Ga₂O₃": {"in the gap": ["HSE06", "HISS", "TASK", "r²SCAN"]}, "in_HSE06": {"both_charges_can_be_the_lowest": true, "from the edges of β-Ga₂O₃, eV": {"over_valence": 1.34, "under_conduction": 2.86}, "from the edges of amorphous Al₂O₃, eV": {"over_valence": 0.65, "under_conduction": 4.79}, "at the fixed atoms of charge +1": {"vertical_level_eV": 3.12, "relaxation_energy_eV": 1.78}, "eV in a cell of twice the area": 1.24}}, {"charges": "0/−1", "eV": {"TASK": 2.68}, "against β-Ga₂O₃": {"in the gap": ["HSE06", "HISS", "TASK", "r²SCAN"]}, "in_HSE06": {"both_charges_can_be_the_lowest": false, "mass_weighted_distortion_angstrom_root_u": 14.9, "note": "The two charges differ in their bonds, so the distortion and any relaxation energy include that rebonding, which may have a barrier.", "from the edges of β-Ga₂O₃, eV": {"under_conduction": 0.31}, "from the edges of amorphous Al₂O₃, eV": {"over_valence": 3.19, "under_conduction": 2.25}, "at the fixed atoms of charge −1": {"vertical_level_eV": 0.75, "relaxation_energy_eV": 3.13}, "eV in a cell of twice the area": 3.94}}, {"charges": "0/−2", "eV": {"HSE06": 3.32, "HISS": 4.14, "TASK": 2.36, "r²SCAN": 2.31}, "against β-Ga₂O₃": {"in the gap": ["HSE06", "HISS", "TASK", "r²SCAN"]}, "in_HSE06": {"both_charges_can_be_the_lowest": true, "mass_weighted_distortion_angstrom_root_u": 16.3, "note": "The two charges differ in their bonds, so the distortion and any relaxation energy include that rebonding, which may have a barrier.", "from the edges of β-Ga₂O₃, eV": {"over_valence": 3.32, "under_conduction": 0.87}, "from the edges of amorphous Al₂O₃, eV": {"over_valence": 2.63, "under_conduction": 2.81}, "eV in a cell of twice the area": 3.42}}, {"charges": "−1/−2", "eV": {"HSE06": 2.76, "HISS": 3.45, "TASK": 2.04, "r²SCAN": 1.97}, "against β-Ga₂O₃": {"in the gap": ["HSE06", "HISS", "TASK", "r²SCAN"]}, "in_HSE06": {"both_charges_can_be_the_lowest": false, "mass_weighted_distortion_angstrom_root_u": 4.8, "note": "The two charges differ in their bonds, so the distortion and any relaxation energy include that rebonding, which may have a barrier.", "from the edges of β-Ga₂O₃, eV": {"over_valence": 2.76, "under_conduction": 1.44}, "from the edges of amorphous Al₂O₃, eV": {"over_valence": 2.07, "under_conduction": 3.37}, "at the fixed atoms of charge −1": {"vertical_level_eV": 5.13, "relaxation_energy_eV": 2.38}, "at the fixed atoms of charge −2": {"vertical_level_eV": 0.98, "relaxation_energy_eV": 1.77}, "eV in a cell of twice the area": 2.91}}], "U = E(q+1) + E(q−1) − 2E(q), in eV, by q": {"0": {"HISS": 3.0, "TASK": 2.06}}, "charge_states": [{"charge": "+1", "formation_energy_eV": {"HSE06": 0.57, "HISS": -0.13, "r²SCAN": 1.34}, "in_HSE06": {"net_spin_moment_mu_B": 1, "atoms": [{"atom": "O271", "bonds_angstrom": {"Ga41": 1.872, "Ga47": 1.927, "Ga46": 1.958}, "bond_angles_degrees": [116.9, 117.0, 118.8], "iao_charge": -0.76}, {"atom": "O103", "bonds_angstrom": {"O121": 1.29, "Al153": 1.983, "Ga46": 2.219}, "bond_angles_degrees": [103.5, 106.8, 149.2], "iao_charge": -0.16, "iao_charge_in_the_clean_stack": -0.77}, {"atom": "O121", "bonds_angstrom": {"O103": 1.29, "Ga53": 2.055, "Ga47": 2.261}, "bond_angles_degrees": [101.2, 109.2, 113.2], "iao_charge": -0.17, "iao_charge_in_the_clean_stack": -0.8}, {"atom": "Ga41", "bonds_angstrom": {"O96": 1.833, "O99": 1.834, "O63": 1.857, "O271": 1.872}, "bond_angles_degrees": [104.6, 104.7, 105.2, 106.2, 112.6, 123.6], "iao_charge": 1.15, "iao_charge_in_the_clean_stack": 1.14}, {"atom": "Ga46", "bonds_angstrom": {"O106": 1.873, "O144": 1.896, "O271": 1.958, "O111": 1.969, "O125": 2.15, "O103": 2.219}, "iao_charge": 1.12, "iao_charge_in_the_clean_stack": 1.12}, {"atom": "Ga47", "bonds_angstrom": {"O105": 1.864, "O145": 1.926, "O271": 1.927, "O112": 1.983, "O129": 2.074, "O121": 2.261}, "iao_charge": 1.12, "iao_charge_in_the_clean_stack": 1.12}, {"atom": "Al153", "bonds_angstrom": {"O255": 1.809, "O253": 1.825, "O201": 1.831, "O211": 1.868, "O103": 1.983}, "iao_charge": 1.31, "iao_charge_in_the_clean_stack": 1.34}], "new_bonds_angstrom": {"Ga41–O271": 1.87, "Ga46–O271": 1.96, "Ga47–O271": 1.93, "O103–O121": 1.29, "O103–Al153": 1.98, "Al153–O211": 1.87}, "broken_bonds_angstrom": {"Ga41–O103": 4.65, "Ga46–O121": 2.87, "Ga47–O103": 2.95, "O121–Al153": 2.61}, "largest_move_of_a_host_atom_angstrom": {"within 5 Å": 3.09, "beyond": 0.35}, "hirshfeld_spins": {"O103": 0.44, "O121": 0.41}, "hyperfine_couplings_MHz": [{"atom": "O103", "isotope": "O-17", "isotropic": -43.7, "principal_values": [-212.3, 38.9, 42.1]}, {"atom": "O121", "isotope": "O-17", "isotropic": -37.9, "principal_values": [-198.8, 40.8, 44.3]}, {"atom": "O132", "isotope": "O-17", "isotropic": -14.6, "principal_values": [-30.1, -7.1, -6.7]}, {"atom": "Ga47", "isotope": "Ga-69", "isotropic": -25.1, "principal_values": [-29.8, -29.3, -16.1]}], "localised_orbitals": [{"eV": 2.42, "spin": "down", "filling": 0.0, "share_on_the_near_atoms": 0.87, "largest_shares": {"O103": 0.42, "O121": 0.38}}], "included_correction_for_periodic_images_eV": 0.03, "near_atoms_angstrom": {"O271": [-0.02, -0.01, 0.04], "Ga41": [-1.21, -0.83], "Ga47": [-1.63, -0.74, 0.8], "Ga46": [0.75, 1.56, 0.92], "O111": [-0.6, 2.68, 0.03], "O145": [-0.58, -1.65, 2.12], "O144": [1.71, 0.46, 2.14], "O112": [-2.77, 0.61, -0.11], "O96": [2.81, -0.74, -0.29], "O99": [-2.88, -0.27], "O121": [-1.79, 1.06, 2.17], "O103": [-0.62, 1.32, 2.65], "O106": [2.21, 2.15, -0.1], "O73": [0.68, 1.43], "Ga56": [-1.2], "O105": [-2.22, -2.23, -0.15], "O79": [-1.5, -2.69], "O63": [1.25, -1.35, -2.68], "Ga53": [-2.47, 2.49, 0.86], "O129": [-3.33, -0.99, 1.96], "O125": [1.11, 3.34, 2.08], "O255": [-1.72, -0.43, 4.34], "Al153": [-0.89, 1.16, 4.61], "O253": [0.79, 1.87], "O201": [-2.24, 2.39, 4.69], "O211": [-0.21, 0.37, 6.16]}}, "change of HSE06's formation energy in a cell of twice the area, eV": 0.08, "higher_forms_without_the_electronic_search": {"HSE06": [{"eV_higher": 0.12, "net_spin_moment_mu_B": 1, "new_bonds_angstrom": {"Ga41–O271": 1.84, "Ga46–O271": 1.94, "Ga47–O271": 1.95, "O103–O121": 1.29, "Al153–O211": 1.9}, "broken_bonds_angstrom": {"Ga41–O103": 4.1, "Ga46–O121": 2.92, "Ga47–O121": 2.98}}], "r²SCAN": [{"eV_higher": 0.12, "net_spin_moment_mu_B": 1, "new_bonds_angstrom": {"Ga41–O271": 1.84, "Ga46–O271": 1.95, "Ga47–O271": 1.95, "O103–O121": 1.33, "Al153–O211": 1.93}, "broken_bonds_angstrom": {"Ga41–O103": 4.07, "Ga46–O121": 2.91, "Ga47–O121": 2.97}}, {"eV_higher": 0.21, "net_spin_moment_mu_B": 1, "new_bonds_angstrom": {"Ga41–O271": 1.85, "Ga46–O271": 1.97, "Ga47–O271": 1.94, "Ga53–O103": 2.14, "O103–O121": 1.32, "Al153–O211": 1.87, "Al165–O232": 2.11}, "broken_bonds_angstrom": {"Ga41–O103": 4.22, "Ga46–O121": 3.21, "Ga47–O121": 2.94, "Ga53–O121": 2.61}}]}}, {"charge": "0", "formation_energy_eV": {"HSE06": 1.91, "HISS": 1.7, "r²SCAN": 1.87}, "in_HSE06": {"net_spin_moment_mu_B": 0, "atoms": [{"atom": "O271", "bonds_angstrom": {"Ga41": 1.847, "Ga47": 1.945, "Ga46": 1.973}, "bond_angles_degrees": [109.9, 118.9, 120.9], "iao_charge": -0.76}, {"atom": "Ga41", "bonds_angstrom": {"O96": 1.832, "O99": 1.834, "O271": 1.847, "O63": 1.871}, "bond_angles_degrees": [103.5, 103.6, 107.0, 108.6, 112.1, 122.1], "iao_charge": 1.14, "iao_charge_in_the_clean_stack": 1.14}, {"atom": "O103", "bonds_angstrom": {"O121": 1.4, "Al153": 1.86, "Ga46": 2.022}, "bond_angles_degrees": [101.8, 104.9, 153.2], "iao_charge": -0.41, "iao_charge_in_the_clean_stack": -0.77}, {"atom": "Ga46", "bonds_angstrom": {"O144": 1.902, "O106": 1.916, "O271": 1.973, "O111": 1.996, "O103": 2.022, "O125": 2.164}, "iao_charge_in_the_clean_stack": 1.12}, {"atom": "O121", "bonds_angstrom": {"O103": 1.4, "Ga53": 1.925, "Ga47": 1.958}, "bond_angles_degrees": [112.2, 112.4, 112.9], "iao_charge": -0.38, "iao_charge_in_the_clean_stack": -0.8}, {"atom": "Ga47", "bonds_angstrom": {"O105": 1.911, "O145": 1.941, "O271": 1.945, "O121": 1.958, "O112": 2.014, "O129": 2.117}, "iao_charge": 1.12, "iao_charge_in_the_clean_stack": 1.12}, {"atom": "Al153", "bonds_angstrom": {"O255": 1.815, "O253": 1.841, "O201": 1.847, "O103": 1.86, "O211": 1.946}, "iao_charge": 1.32, "iao_charge_in_the_clean_stack": 1.34}], "new_bonds_angstrom": {"Ga41–O271": 1.85, "Ga46–O271": 1.97, "Ga47–O271": 1.95, "O103–O121": 1.4, "O103–Al153": 1.86, "Al153–O211": 1.95}, "broken_bonds_angstrom": {"Ga46–O121": 2.68, "Ga47–O103": 2.82, "O121–Al153": 2.6}, "largest_move_of_a_host_atom_angstrom": {"within 5 Å": 2.99, "beyond": 0.42}, "included_correction_for_periodic_images_eV": 0.0, "near_atoms_angstrom": {"O271": [0.0, 0.0, 0.0], "Ga41": [-1.21, -0.82], "Ga47": [-1.61, -0.66, 0.86], "Ga46": [0.72, 1.53, 1.01], "O145": [-0.53, -1.68, 2.11], "O111": [-0.58, 2.71, 0.05], "O121": [-1.72, 0.96, 1.96], "O144": [1.81, 0.42, 2.09], "O112": [-2.85, 0.57, -0.14], "O103": [-0.51, 1.27, 2.59], "O96": [2.84, -0.77, -0.32], "O99": [0.66, -2.9, -0.29], "O106": [2.18, 2.14, -0.08], "O73": [0.67, 1.44, -2.67], "O105": [-2.2, -2.19, -0.12], "Ga56": [1.15, -1.19, 2.65], "O79": [-1.52, -2.71], "O63": [1.25, -1.35, -2.68], "Ga53": [-2.45, 2.45, 0.99], "O129": [-3.38, -1.03, 1.96], "O125": [1.14, 3.36, 2.08], "Al153": [-0.87, 1.14, 4.41], "O255": [-1.73, -0.46, 4.29], "O253": [0.82, 1.86, 4.51], "O201": [-2.24, 2.35, 4.65], "O211": [-0.24, 0.38, 6.09]}}, "change of HSE06's formation energy in a cell of twice the area, eV": -0.02, "higher_forms_without_the_electronic_search": {"r²SCAN": [{"eV_higher": 0.29, "net_spin_moment_mu_B": 0, "new_bonds_angstrom": {"Ga41–O271": 1.85, "Ga46–O271": 1.95, "Ga47–O271": 1.97, "O103–O121": 1.42, "O103–Al153": 1.86, "Al153–O211": 1.97}, "broken_bonds_angstrom": {"Ga41–O103": 4.47, "Ga46–O103": 2.77, "Ga47–O121": 2.73, "O121–Al153": 2.57, "Al193–O261": 2.41}}, {"eV_higher": 0.33, "net_spin_moment_mu_B": 0, "new_bonds_angstrom": {"Ga41–O271": 1.88, "O103–O271": 1.45}, "broken_bonds_angstrom": {"Ga41–O103": 2.31}}, {"eV_higher": 0.37, "net_spin_moment_mu_B": 0, "new_bonds_angstrom": {"Ga46–O271": 1.91, "O103–O271": 1.44}, "broken_bonds_angstrom": {"Ga46–O103": 2.72}}, {"eV_higher": 0.57, "net_spin_moment_mu_B": 0, "new_bonds_angstrom": {"Ga37–O271": 1.88, "Ga53–O271": 1.96, "O111–O271": 1.43}, "broken_bonds_angstrom": {"Ga37–O111": 2.42, "Ga53–O111": 2.77}}, {"eV_higher": 0.62, "net_spin_moment_mu_B": 0, "new_bonds_angstrom": {"Ga47–O271": 1.92, "Ga53–O271": 1.96, "O112–O271": 1.43}, "broken_bonds_angstrom": {"Ga47–O112": 2.72, "Ga53–O112": 2.78}}, {"net_spin_moment_mu_B": 0, "new_bonds_angstrom": {"Ga38–O271": 1.88, "Ga53–O271": 1.97, "O112–O271": 1.43}, "broken_bonds_angstrom": {"Ga38–O112": 2.39, "Ga53–O112": 2.77}}, {"eV_higher": 0.75, "net_spin_moment_mu_B": 0, "new_bonds_angstrom": {"Ga46–O271": 1.93, "Ga53–O271": 1.96, "O111–O271": 1.43}, "broken_bonds_angstrom": {"Ga46–O111": 2.73, "Ga53–O111": 2.78}}]}}, {"charge": "−1", "formation_energy_eV": {"HSE06": 5.79}, "in_HSE06": {"net_spin_moment_mu_B": 1, "atoms": [{"atom": "O271", "bonds_angstrom": {"Ga38": 1.982, "Ga41": 1.999}, "bond_angles_degrees": [177.9], "iao_charge": -0.54}], "new_bonds_angstrom": {"Ga38–O271": 1.98, "Ga41–O271": 2.0}, "largest_move_of_a_host_atom_angstrom": {"within 5 Å": 0.65, "beyond": 0.1}, "hirshfeld_spins": {"O271": 0.65, "O103": 0.16, "O79": 0.16}, "hyperfine_couplings_MHz": [{"atom": "O271", "isotope": "O-17", "isotropic": -45.1, "principal_values": [-281.1, 72.4, 73.4]}, {"atom": "O103", "isotope": "O-17", "isotropic": -56.1, "principal_values": [-118.5, -25.2, -24.7]}, {"atom": "O79", "isotope": "O-17", "isotropic": -51.5, "principal_values": [-111.6, -21.6, -21.4]}, {"atom": "O144", "isotope": "O-17", "isotropic": -7.5, "principal_values": [-11.4, -5.6, -5.5]}], "localised_orbitals": [{"eV": 0.5, "spin": "down", "filling": 1.0, "share_on_the_near_atoms": 0.83, "largest_shares": {"O271": 0.49, "O73": 0.09, "O79": 0.08, "O105": 0.07}}, {"eV": 1.05, "spin": "up", "filling": 1.0, "share_on_the_near_atoms": 0.83, "largest_shares": {"O271": 0.31, "O103": 0.26, "O79": 0.24, "O144": 0.05}}, {"eV": 4.8, "spin": "down", "filling": 0.0, "share_on_the_near_atoms": 0.9, "largest_shares": {"O271": 0.56, "O103": 0.15, "O79": 0.14}}], "included_correction_for_periodic_images_eV": 0.05, "near_atoms_angstrom": {"O103": [0.24, -0.11, 0.51], "O271": [-0.7, -0.32, -1.39], "Ga41": [1.05, -0.87], "Ga47": [-1.56, -0.6, 1.03], "Ga46": [0.68, 1.62], "O121": [-1.12, 1.27, 2.16], "O111": [-0.52, 2.76, 0.02], "O112": [-2.73, 0.66, 0.05], "O145": [-0.59, -1.67, 2.3], "O96": [2.82, -0.75, -0.33], "O99": [0.67, -2.86, -0.3], "O144": [1.73, 0.59, 2.36], "Ga56": [1.14, -1.12, 2.6], "O105": [-2.19, -2.14, -0.01], "O106": [2.21, 0.0], "Ga38": [-2.47, 0.46, -1.84], "O73": [0.76, 1.49, -2.74], "O79": [-1.72, -0.54, -3.26]}}, "change of HSE06's formation energy in a cell of twice the area, eV": 0.04, "higher_forms_without_the_electronic_search": {"r²SCAN": [{"eV_higher": 0.59, "net_spin_moment_mu_B": 1, "new_bonds_angstrom": {"Ga39–O105": 2.29, "Ga42–O271": 1.94, "Ga47–O271": 1.88}, "broken_bonds_angstrom": {"Ga47–O105": 3.23}}]}}, {"charge": "−2", "formation_energy_eV": {"HSE06": 8.54, "HISS": 9.98, "r²SCAN": 6.5}, "in_HSE06": {"net_spin_moment_mu_B": 0, "atoms": [{"atom": "O271", "bonds_angstrom": {"Ga41": 1.924, "Ga38": 1.939, "Ga32": 1.982}, "bond_angles_degrees": [96.8, 97.7, 156.6], "iao_charge": -0.81}, {"atom": "Ga32", "bonds_angstrom": {"O73": 1.944, "O63": 1.981, "O271": 1.982, "O82": 1.985, "O79": 1.99}, "iao_charge_in_the_clean_stack": 1.12}, {"atom": "O67", "bonds_angstrom": {"Ga16": 1.818, "Ga30": 1.952, "Ga31": 2.012}, "bond_angles_degrees": [102.5, 116.9, 123.1], "iao_charge": -0.76, "iao_charge_in_the_clean_stack": -0.74}, {"atom": "O70", "bonds_angstrom": {"Ga18": 1.811, "Ga26": 1.944, "Ga33": 2.018}, "bond_angles_degrees": [104.0, 117.9, 119.6], "iao_charge": -0.76, "iao_charge_in_the_clean_stack": -0.74}], "new_bonds_angstrom": {"Ga23–O79": 2.07, "Ga32–O271": 1.98, "Ga38–O271": 1.94, "Ga41–O271": 1.92, "Ga56–O103": 2.11}, "broken_bonds_angstrom": {"Ga32–O67": 2.38, "Ga32–O70": 2.42}, "largest_move_of_a_host_atom_angstrom": {"within 5 Å": 0.86, "beyond": 0.18}, "localised_orbitals": [{"eV": 0.86, "spin": "both", "filling": 1.0, "share_on_the_near_atoms": 0.8, "largest_shares": {"O271": 0.42, "O73": 0.2, "O79": 0.07}}, {"eV": 1.37, "spin": "both", "filling": 1.0, "share_on_the_near_atoms": 0.82, "largest_shares": {"O271": 0.42, "O79": 0.21, "O103": 0.13, "O86": 0.07}}], "included_correction_for_periodic_images_eV": 0.18, "near_atoms_angstrom": {"O103": [0.29, -0.22, 0.72], "O271": [-0.53, -0.03, -1.54], "Ga41": [0.96, -1.04, -0.86], "Ga47": [-1.57, -0.61, 1.08], "Ga46": [1.61, 1.16], "O112": [-2.7, 0.07], "O121": [1.28, 2.19], "O111": [-0.51, 2.74, 0.05], "O96": [2.77, -0.72, -0.34], "Ga56": [1.07, -1.06, 2.49], "O99": [0.65, -2.82, -0.31], "O145": [-0.67, -1.68, 2.4], "O105": [-2.18, -2.11, -0.05], "Ga38": [-2.4, 0.42, -1.83], "O106": [2.2, 0.01], "O144": [1.74, 0.66, 2.45], "O73": [0.85, 1.61, -2.78], "O63": [1.32, -1.34, -2.76], "Ga32": [0.01, -0.01, -3.45], "O79": [-1.91, -0.52, -3.41], "Ga31": [2.37, 2.04, -3.78], "Ga30": [3.07, -0.97, -3.7], "Ga26": [0.89, -3.08, -3.73], "Ga33": [-2.32, -3.91], "O67": [2.0, 0.3, -4.72], "O82": [-0.75, 0.94, -5.02], "O70": [-0.34, -2.0, -4.78], "Ga16": [2.01, 0.13], "Ga18": [-0.19, -2.06, -6.58]}}, "change of HSE06's formation energy in a cell of twice the area, eV": 0.19, "higher_forms_without_the_electronic_search": {"HSE06": [{"eV_higher": 0.04, "net_spin_moment_mu_B": 0, "new_bonds_angstrom": {"Ga32–O271": 2.07, "Ga37–O271": 2.04, "Ga38–O271": 2.06, "Ga41–O271": 2.01, "Ga56–O103": 2.07}, "broken_bonds_angstrom": {"Ga32–O67": 2.44, "Ga32–O70": 2.45}}], "r²SCAN": [{"eV_higher": 0.04, "net_spin_moment_mu_B": 0, "new_bonds_angstrom": {"Ga32–O271": 2.09, "Ga37–O271": 2.03, "Ga38–O271": 2.06, "Ga41–O271": 2.01, "Ga56–O103": 2.07}, "broken_bonds_angstrom": {"Ga32–O67": 2.41, "Ga32–O70": 2.42}}]}}], "to_add_to_HSE06's_formation_energies_eV": {"with O from β-Ga₂O₃ that is in equilibrium with the element Ga": 3.27}, "HSE06's levels beyond that range, without the electronic search, eV": {"+2/+1": -0.18}, "charges_tried_and_not_held": {"r²SCAN": {"+2": "a hole lay in the stack's own filled states, wholly or in part"}}, "agreement_of_the_functionals": {"formation_energies_of_one_sign": "3 of 4"}, "run_times": ["r²SCAN relaxation in our DFT code (270 atoms): 60 s on 16 vCPUs (AMD EPYC).", "search of the defect's forms with the learned potential PET-MAD, 2 runs (271 atoms): 407 to 427 s each on 16 vCPUs (AMD EPYC).", "r²SCAN single point with a search for lower states in our DFT code (270 atoms): 108 s on 16 vCPUs (AMD EPYC).", "r²SCAN rough single points on the proposed forms in our DFT code, 5 runs (271 atoms): 78 to 205 s each on 16 vCPUs (AMD EPYC, Intel Xeon, Intel Xeon 6975P-C).", "r²SCAN relaxation in our DFT code, 29 runs (270 to 271 atoms): 11 to 36 s each on one H100.", "relaxations with a learned potential, and not DFT, 7 runs (271 atoms): 9 to 20 s each on one shared H100.", "r²SCAN single point with a search for lower states in our DFT code, 5 runs (271 atoms): 12 to 19 s each on one H100.", "HSE06 relaxation in our DFT code (270 atoms): 278 s on 16 vCPUs (AMD EPYC).", "HSE06 single point with a search for lower states in our DFT code (270 atoms): 558 s on 32 vCPUs (AMD EPYC).", "HSE06 relaxation in our DFT code, 12 runs (271 to 541 atoms): 14 to 96 s each on one H100.", "HSE06 single point with a search for lower states in our DFT code, 8 runs (271 atoms): 36 to 177 s each on one H100.", "HISS single point with a search for lower states in our DFT code, 4 runs (271 atoms): 54 to 62 s each on one H100.", "HISS single point with a search for lower states in our DFT code (270 atoms): 734 s on 32 vCPUs (AMD EPYC).", "TASK single point with a search for lower states in our DFT code, 4 runs (271 atoms): 12 to 17 s each on one H100.", "TASK single point with a search for lower states in our DFT code (270 atoms): 107 s on 16 vCPUs (AMD EPYC)."]}